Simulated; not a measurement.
{"formula": "CaAgP", "space_group": "P2_1/m", "property": "spin–orbit splittings at the band edges", "method": {"name": "r²SCAN with spin–orbit coupling", "program": "dft", "known_error": "In our tests on 11 semiconductors with no atom heavier than tellurium, r²SCAN's split-off energies were typically 5% under the measured ones (in Carrier and Wei, arXiv:cond-mat/0403409), while its gaps are usually too narrow, and its spin splittings have had only one test against measurement (Sakano et al., arXiv:1205.3005)."}, "notes": ["The bands, and so the gap, were made self-consistent with spin–orbit coupling, with no atom moved.", "The crystal has an inversion, which with time reversal keeps every level twofold, so no band's spins are split."], "caution": "The crystal's structure or ground state is in some doubt; see the notes after the results.", "structure": {"cell": {"a": 7.084, "b": 4.185, "c": 12.104, "beta": 90.23}, "sites": [["Ca", "2e", 0.0321, 0.25, 0.1222], ["Ca", "2e", 0.1591, 0.25, 0.4183], ["Ca", "2e", 0.5336, 0.25, 0.2084], ["Ag", "2e", 0.1351, 0.25, 0.7071], ["Ag", "2e", 0.5041, 0.25, 0.5882], ["Ag", "2e", 0.6412, 0.25, 0.9583], ["P", "2e", 0.253, 0.25, 0.919], ["P", "2e", 0.7509, 0.25, 0.4134], ["P", "2e", 0.7593, 0.25, 0.7497]], "relaxed_in": "r²SCAN", "starting_structure": "a calculated one from the Alexandria database"}, "values": {"r²SCAN_gap_without_the_coupling_eV": 0.27, "r²SCAN_gap_with_the_coupling_eV": 0.27, "valence_top_at": "Γ", "conduction_bottom_at": "Γ", "valence_spin_splitting_meV": 0, "valence_spin_splitting_coefficient_α_eV_Å": 0, "conduction_spin_splitting_meV": 0, "conduction_spin_splitting_coefficient_α_eV_Å": 0}, "ground_state": {"method": "r²SCAN", "program": "dft", "energy_above_hull_meV_per_atom": 7, "magnetic_order": "none"}, "notes_on_the_results": {"notes": ["Without the coupling, neither edge is a threefold level that lies clear of the other bands, so no split-off energy is given.", "The remaining notes are on the crystal's structure and ground state.", "The crystal lies 7 meV per atom above another structure of this formula, a measured one (COD 7209300) in space group P-62m.", "In r²SCAN, a gap as narrow as this crystal's is often half the real one, or less."]}, "run_times": {"this_property": ["r²SCAN+SOC single point with band energies (18 atoms, 48 k-points, with a search for the band edges over many further k-points): 29 s on 16 vCPUs (AMD EPYC)."]}}